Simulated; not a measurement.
{"formula": "Mo2N", "space_group": "I4_1/amd", "property": "the elastic constants, and the bulk, shear and Young's moduli", "method": {"name": "small strains, starting from the crystal as relaxed in revPBE+D3", "program": "our DFT code", "run_in": "revPBE+D3", "as_run": ["Our DFT code strained the relaxed crystal, in revPBE+D3."], "in_general": "The cell is strained slightly along each independent direction, its atoms are relaxed, and the elastic constants are read from the stresses, in the ground state's own method and magnetic order. The moduli are Hill's means for a dense polycrystal at 0 K. They say how a perfect crystal gives at first, and nothing of when it yields or breaks. Our DFT code, VASP or ABINIT gives the forces and stresses, and our own scripts fit the constants to them. Outside our DFT code they also relax the atoms, and they correct VASP's stress for its cutoff."}, "notes": ["Our DFT code strained the relaxed crystal, in revPBE+D3."], "caution": "Some of these results are doubtful; see the notes after them.", "structure": {"origin_choice": 2, "cell": {"a": 4.214, "c": 7.856}, "sites": [["Mo", "8e", 0, 0.25, 0.1391], ["N", "4a", 0, 0.75, 0.125]], "relaxed_in": "revPBE+D3", "starting_structure": "a measured one from the Crystallography Open Database"}, "values": {"bulk_modulus_in_GPa": 325, "shear_modulus_in_GPa": 105, "Young's_modulus_in_GPa": 285}, "notes_on_the_results": {"notes": ["Elastic constants in GPa (atoms relaxed under strains of about 2%, x along a and y in the plane of a and b): C₁₁ = 615, C₁₂ = 157, C₁₃ = 240, C₃₃ = 437, C₄₄ = 53.3, C₆₆ = 162.", "A polycrystal, by Hill's mean: bulk modulus 325 GPa, shear modulus 105 GPa, Young's modulus 285 GPa, Poisson's ratio 0.35. The crystal is so anisotropic that the mean is only a rough guide, since Reuss's and Voigt's bounds put the shear modulus between 87.9 and 122 GPa."]}, "run_times": {"this_calculation": ["Our DFT code, revPBE+D3 relaxation in a fixed cell for the elastic constants, 4 runs (6 atoms, 16×16×16 k-mesh): from 22 s (3 steps) to 38 s (7 steps) on 16 vCPUs, summing to 2.0 min."]}}